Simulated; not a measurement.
{"formula": "AlV4S8", "space_group": "F-43m", "property": "magnetocrystalline anisotropy and orbital moments", "method": {"name": "r²SCAN with spin–orbit coupling, by second variation with a local stand-in for r²SCAN's exchange–correlation kernel in the spins' response", "program": "dft", "known_error": "We haven't tested its orbital moments against measurements."}, "notes": ["Orbital moments are means over a site's atoms, within atomic spheres, in second variation, and positive where parallel to the atom's spin.", "The finest k-mesh has 216 points, with 130 empty bands and a smearing of 0.1 eV.", "An element's sites are numbered as they come in the structure.", "The remaining notes are on the crystal's structure and ground state.", "Without a U, r²SCAN can turn an insulating sulfide or selenide with moments into a metal, as r²SCAN did GaV₄S₈ in our tests, though most such metals had no gap in HSE06 either.", "r²SCAN can give a metal moments that are too large, or that the real one lacks, and can choose the wrong order."], "caution": "The crystal's structure or ground state is in some doubt; see the notes after the results.", "structure": {"cell": {"a": 9.699}, "sites": [["Al", "4a", 0, 0, 0], ["V", "16e", 0.3939, 0.3939, 0.3939], ["S", "16e", 0.1346, 0.1346, 0.1346], ["S", "16e", 0.6285, 0.6285, 0.6285]], "relaxed_in": "r²SCAN", "starting_structure": "a calculated one from the Materials Project"}, "values": {"anisotropy_constant_MJ_per_m3": null, "spin_magnetisation_T": 0.26, "orbital_moments_μB": {"spins along a": {"V": -0.012}}}, "ground_state": {"method": "r²SCAN", "program": "dft", "energy_above_hull_meV_per_atom": 0, "magnetic_order": "ferromagnetic"}, "notes_on_the_results": {"notes": ["Spin–orbit coupling is added to the collinear state by second variation. In r²SCAN the spin moments within atomic spheres are V 1.15, S1 −0.04, S2 −0.09 μB.", "The crystal and its order are cubic, so to second order in the coupling no direction is favoured. The fourth-order constant that is left isn't calculated. In a metal it is usually some hundredths of a MJ/m³, but can be much more where an atom has a large orbital moment.", "The remaining notes are on the crystal's structure and ground state.", "The V ions lie on a symmetry axis and, by a rough count from the net moment, may have their d level partly filled, and no run started from a Jahn–Teller distortion that alternates from ion to ion. So r²SCAN could have missed a gap that needs such a distortion, or an order of the orbitals or charges."]}, "run_times": {"this_property": ["r²SCAN single point with force-theorem magnetic anisotropy (13 atoms, 6×6×6 k-mesh, spin-polarised): 59 s on 4 vCPUs (AMD EPYC)."]}}